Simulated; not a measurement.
{"formula": "C24H16HgMn2N4S6Sb2", "space_group": "P-1", "property": "magnetic ground state among collinear orders", "method": {"name": "r²SCAN+rVV10", "program": "dft", "known_error": "On insulators without a U in our tests, it told rightly whether a magnet has a net moment or is an antiferromagnet in 124 of 135, missed measured ordered moments by 0.4 μB on average, and gave an order to 9 of 22 that really have none. Its competing phases and elements may have used one too. Put on one zero, their energies agreed within 0.13 meV per atom in nine of ten, but about one magnetic run in fifty ended in another state."}, "notes": ["The moments are spins alone, and a site's is that within a sphere whose radius is about 0.4 of its atom's shortest bond.", "The values with spin–orbit coupling rest on a further run, with no atom moved and the spins started along c. All the others leave it out.", "Without a U, the gap in r²SCAN+rVV10 of a compound with moments on an open d shell can be several times too narrow."], "caution": "Some of these results are doubtful; see the notes after them.", "structure": {"cell": {"a": 7.669, "b": 8.43, "c": 11.457, "alpha": 106.92, "beta": 93.15, "gamma": 101.51}, "sites": [["N", "2i", 0.2168, 0.5874, 0.7908], ["N", "2i", 0.4292, 0.7514, 0.6628], ["H", "2i", -0.0201, 0.171, 0.4275], ["H", "2i", 0.0956, 0.7055, 0.1437], ["H", "2i", 0.1136, 0.8462, 0.3676], ["H", "2i", 0.1241, 0.5746, 0.9525], ["H", "2i", 0.1594, 0.3294, 0.3098], ["H", "2i", 0.3871, 0.5863, 0.3065], ["H", "2i", 0.382, 0.0445, 0.3442], ["H", "2i", 0.4026, 0.1386, 0.5742], ["Mn", "2i", 0.4307, 0.8238, 0.8702], ["Hg", "1a", 0, 0, 0], ["C", "2i", 0.0112, 0.6463, 0.1992], ["C", "2i", 0.0219, 0.7241, 0.3236], ["C", "2i", 0.0731, 0.2911, 0.4751], ["C", "2i", 0.0855, 0.3566, 0.6055], ["C", "2i", 0.1101, 0.5101, 0.8545], ["C", "2i", 0.1721, 0.3788, 0.4094], ["C", "2i", 0.2047, 0.5138, 0.6682], ["C", "2i", 0.2943, 0.5372, 0.47], ["C", "2i", 0.3135, 0.6034, 0.5995], ["C", "2i", 0.3983, 0.6336, 0.4062], ["C", "2i", 0.4738, 0.1615, 0.3997], ["C", "2i", 0.4863, 0.215, 0.5282], ["Sb", "2i", 0.3827, 0.2472, 0.8773], ["S", "2i", 0.1488, 0.9702, 0.822], ["S", "2i", 0.341, 0.3448, 0.0891], ["S", "2i", 0.3697, 0.8864, 0.0942]], "relaxed_in": "r²SCAN+rVV10", "starting_structure": "a measured one from the Crystallography Open Database"}, "values": {"magnetic_order": "antiferromagnetic", "kind_of_order_is_decided_in_this_method": true, "net_moment_μB_per_formula_unit": 0.0, "site_moments_μB": {"Mn": [4.14, -4.14]}, "with_spin_orbit": {"sizes_of_spin_moments_μB": {"Mn": 4.14}}, "without_it_on_the_same_k_points": {"sizes_of_spin_moments_μB": {"Mn": 4.14}}, "list_of_orders": [{"order": "the ground state's order (spins opposed in all of the Mn–Mn pairs at 3.55 Å, none at 7.13 Å, none at 7.67 Å and all at 8.84 Å)", "energy_meV_per_magnetic_atom": -15.6}, {"order": "spins opposed in all of the Mn–Mn pairs at 3.55 Å, none at 7.13 Å, none at 7.67 Å and none at 8.84 Å", "energy_meV_per_magnetic_atom": -15.5}, {"order": "spins opposed in all of the Mn–Mn pairs at 3.55 Å, none at 7.13 Å, all at 7.67 Å and none at 8.84 Å", "energy_meV_per_magnetic_atom": -15.4}, {"order": "spins opposed in all of the Mn–Mn pairs at 3.55 Å, none at 7.13 Å, all at 7.67 Å and all at 8.84 Å", "energy_meV_per_magnetic_atom": -15.4}, {"order": "parallel spins", "energy_meV_per_magnetic_atom": 0}]}, "ground_state": {"method": "r²SCAN+rVV10", "program": "dft", "energy_above_hull_meV_per_atom": 160}, "notes_on_the_results": {"notes": ["By their coarse meshes of k-points, the list's energies can be several meV off.", "Spins are opposed in all of the Mn–Mn pairs at 3.47 Å. The spins form (011) layers 2.2 to 3.4 Å apart, two up and two down.", "This is the lowest state found from 16 collinear starts. The list's distances and energies, per Mn, are from rougher runs with fewer k-points, on the structure relaxed from parallel spins. With the two compared states relaxed and with the full k-points, this state lies 18.3 meV per Mn below parallel spins. The list leaves out further states, from −15.2 up."]}}